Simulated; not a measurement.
{"formula": "Ag2Mg2SeO6", "space_group": "C2/m", "property": "surface energy and band edges", "of": {"face": "(0 0 1)", "termination": "half a plane of Ag, with 3 O at 2.06 Å beneath it as cut"}, "method": {"name": "r²SCAN on a slab, with HSE06 for the band edges that are marked so", "program": "dft", "known_error": "In our tests on ten faces, ionisation energies were on average 0.4 eV off in HSE06 and 0.8 in r²SCAN, and up to 1.1 and 1.7 too low (MgO), and seven faces' affinities 0.3 and 0.4 eV off on average, and up to 0.9 and 1.2; the surface energy is untested."}, "notes": ["The band edges are the crystal's own, and leave out the face's states in the gap.", "The cut leaves half of one plane on each side, and a face that ends in a whole plane can have very different values.", "The slab is bare and stoichiometric. A learned potential (PET-OMat) chose its cut and starting positions, from which r²SCAN relaxed it, with its middle held. A reconstruction may have been missed.", "The remaining notes are on the crystal's structure and ground state.", "r²SCAN puts Cu's and Ag's filled d levels too high, so such a compound's gap is typically 0.8 to 1.5 eV too narrow, and can close."], "caution": "Some of these results are doubtful; see the notes after them.", "values": {"surface_energy_J_per_m2": 0.99, "ionisation_energy_eV": 3.38, "electron_affinity_eV": 2.07, "ionisation_energy_hse06_eV": 3.88, "electron_affinity_hse06_eV": 1.53, "gap_at_face_eV": 0.79, "empty_surface_states_below_conduction_bottom_eV": 0.52, "tensile_surface_stress_averaged_over_directions_N_per_m": 0.0, "outer_atoms_move_out_from_slab_middle_A": {"Ag": -0.51}}, "structure": {"cell": {"a": 5.136, "b": 8.961, "c": 6.12, "beta": 93.85}, "sites": [["Ag", "4g", 0, 0.1594, 0], ["Mg", "4h", 0, 0.3359, 0.5], ["Se", "2c", 0, 0, 0.5], ["O", "4i", 0.3008, 0, 0.6583], ["O", "8j", 0.1342, 0.1503, 0.3348]], "relaxed_in": "r²SCAN", "starting_structure": "a calculated one from the Alexandria database", "slab": {"atoms": 33, "thickness_A": 18.3, "surface_cell": {"a": 5.14, "b": 5.16, "gamma": 60.2}}}, "ground_state": {"method": "r²SCAN", "program": "dft", "energy_above_hull_meV_per_atom": 37, "magnetic_order": "none"}, "notes_on_the_results": {"notes": ["Relaxing moves Ag atoms by up to 1.3 Å, so the values are of a face that has rearranged, and may no longer end as it was cut.", "The cut breaks 8.7 Ag–O (2.12 Å) bonds per nm², besides 13.0 Ag–Ag (2.86 to 3.04 Å) contacts, for the two new faces together."]}, "run_times": {"this_property": ["The learned potential PET-OMat, first guess at the structure, which DFT may not use (11 atoms): 12 s on 4 vCPUs (AMD EPYC).", "The learned potential PET-OMat, screening and relaxations of candidate slabs, 3 runs (at most 128 atoms): from 61 s (1 face) to 7.3 min (15 faces) on 16 vCPUs (Intel Xeon), summing to 9.5 min.", "r²SCAN relaxation in a fixed cell, 6 runs (cell with vacuum): from 12 s (33 atoms, 25 k-points, 3 steps) to 38 s (88 atoms, 6 k-points, 5 steps) on 16 vCPUs (AMD EPYC), summing to 2.0 min.", "r²SCAN single point, 6 runs (cell with vacuum): from 8 s (22 atoms, 36 k-points) to 39 s (88 atoms, 9 k-points) on 16 vCPUs, summing to 2.1 min.", "r²SCAN single point, 6 runs: from 7 s (11 atoms, 90 k-points) to 29 s (33 atoms, 16 k-points, cell with vacuum) on 4 vCPUs (AMD EPYC), summing to 89 s.", "r²SCAN single point with band energies, 3 runs (cell with vacuum): from 28 s (55 atoms, 16 k-points, bands at 29 k-points) to 61 s (88 atoms, 9 k-points, bands at 20 k-points) on 16 vCPUs (AMD EPYC), summing to 2.0 min.", "r²SCAN single point with band energies, 2 runs (11 atoms, bands at 1 k-point): 9 s (48 k-points) and 13 s (108 k-points) on 4 vCPUs (Intel Xeon).", "HSE06 single point, 4 runs: from 11 s (11 atoms, 108 k-points) to 56 s (55 atoms, 4 k-points, cell with vacuum) on 16 vCPUs (AMD EPYC), summing to 2.0 min.", "Together these used 4.9 vCPU-hours.", "These runs were for 3 cuts of its faces together."]}}